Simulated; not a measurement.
{"material": "amorphous PrTaO₄ on GaN", "family": "amorphous insulators on GaN and silicon carbide", "design": {"channel": "GaN", "host": "Pr", "guest": "Ta", "share": 0.5, "nitrogen": 0}, "what": "one periodic stack of amorphous PrTaO₄ and GaN(0001), with two interfaces", "formula": "Ga120Pr17Ta17H18N120O77", "method": "Quenched from the melt with the learned potential PET-MAD, and partly relaxed in r²SCAN (our DFT code) with the channel's inner planes held. The barriers use this stack's line-up, HSE06 edges for the channel, and dielectric-dependent PBE0 edges for the vibrating glass. The channel is two mirrored halves, whose backs are capped with hydrogen and face each other across a gap.", "check_against_measurements": {"summary": "Barriers for holes were compared with 18 photoemission values from three groups, mostly of simple oxides on GaN. A change of insulator within one group's values was 0.63 eV off, against 1.03 eV for predicting no change, but among the metal oxides alone it was hardly better than predicting no change. Barriers for electrons failed the same check (1.6 eV off, no better than no change), and oxynitrides, the interface's own dipole and the other properties are unchecked.", "properties": {"barrier for holes": {"bar": "missed, with an error in a change of 0.63 eV, where 0.5 was allowed and predicting no change gives 1.03", "least_change_taken_as_resolved": "0.65 eV"}}, "failed": {"barrier for electrons": "an error in a change of 1.63 eV, against a bar of 0.50 and 1.60 for predicting no change"}}, "known_limit": "Against 12 measured cases on GaN and SiC, ten of this method's conduction edges were within about 0.8 eV, as often high as low. MgO's was about 3 eV too low, and that of an oxide of Al and Ti 1.5 eV too high. So a change in the barrier for electrons between insulators was no better than predicting none. Where our DFT code holds a lanthanide's 4f shell in the core, it uses pslibrary's PAW files with an added f projector. That projector was set by agreement with VASP, so a repeat in VASP isn't wholly independent.", "caveats": ["The learned potential treated Pr as La. DFT has Pr with its 4f shell in the core, so the edges leave out any 4f levels.", "By our own rule, a cell is partly crystallised if its cations' strongest Bragg peak is over half a perfect crystal's. Glassy ones have 0.15 to 0.4 of it, and some lie between.", "The hybrid's gaps of these glasses can miss those of real films by about 2 eV either way. Silica's is 9.9 eV against a measured 8.9 (Afanas'ev and Stesmans, 2000), and MgO's barriers on GaN are 2.3 eV for holes and 0.1 for electrons, against a measured 1.2 and 2.8 (Supardan and colleagues, 2019)."], "against_photoemission": "This very pair wasn't compared. In the check's Ta₂O₅ on GaN, the insulator's conduction edge over the channel's valence edge is 0.78 eV above one group's measured value, and the barrier for holes is 0.44 eV above one group's measured value. This design may miss by another amount.", "quench_ps": 13.8, "partly_crystallised": false, "strongest_bragg_peak_of_the_cations": 0.385, "barriers_ev": {"electrons": 1.746, "holes": 1.062}, "r2scan_gap_at_one_k_point_ev": 2.101, "largest_force_left_ev_angstrom": 0.268, "structure_from_learned_potential": {"lattice_angstrom": [[9.567, 5.524, 0.0], [-9.567, 5.524, 0.0], [0.0, 0.0, 46.517]], "sites_fractional": [["Ga", 0.0121, 0.5131, 0.6033], ["Ga", 0.1618, 0.8415, 0.6032], ["Ga", 0.9968, 0.9998, 0.6045], ["Ga", 0.1677, 0.336, 0.6028], ["Ga", 0.3385, 0.6696, 0.6003], ["Ga", 0.3373, 0.1702, 0.6062], ["Ga", 0.5056, 0.5019, 0.601], ["Ga", 0.6673, 0.8364, 0.6032], ["Ga", 0.4916, 0.993, 0.6044], ["Ga", 0.674, 0.3335, 0.6049], ["Ga", 0.8308, 0.6672, 0.6011], ["Ga", 0.8329, 0.1639, 0.6021], ["N", 0.1745, 0.6791, 0.5891], ["N", 0.3308, 0.0041, 0.5898], ["N", 0.1672, 0.1678, 0.5916], ["N", 0.3342, 0.4989, 0.5887], ["N", 0.5025, 0.8357, 0.5886], ["N", 0.5055, 0.3337, 0.5905], ["N", 0.6659, 0.6702, 0.5884], ["N", 0.8352, 0.0001, 0.5886], ["N", 0.6632, 0.1616, 0.5903], ["N", 0.8381, 0.5019, 0.59], ["N", 0.9966, 0.8362, 0.5885], ["N", 0.0018, 0.3379, 0.5903], ["Ga", 0.1674, 0.6688, 0.5471], ["Ga", 0.3331, 0.0007, 0.5478], ["Ga", 0.1669, 0.1661, 0.5483], ["Ga", 0.3333, 0.4995, 0.5467], ["Ga", 0.5012, 0.8347, 0.547], ["Ga", 0.5006, 0.3322, 0.5479], ["Ga", 0.6667, 0.6678, 0.5468], ["Ga", 0.8339, 0.9996, 0.5471], ["Ga", 0.6656, 0.1656, 0.5479], ["Ga", 0.8336, 0.4996, 0.5476], ["Ga", 0.0, 0.8343, 0.547], ["Ga", 0.0002, 0.334, 0.5476], ["N", 0.0, 0.5, 0.5336], ["N", 0.1667, 0.8333, 0.5336], ["N", 0.0, 0.0, 0.5336], ["N", 0.1667, 0.3333, 0.5336], ["N", 0.3333, 0.6667, 0.5336], ["N", 0.3333, 0.1667, 0.5336], ["N", 0.5, 0.5, 0.5336], ["N", 0.6667, 0.8333, 0.5336], ["N", 0.5, 0.0, 0.5336], ["N", 0.6667, 0.3333, 0.5336], ["N", 0.8333, 0.6667, 0.5336], ["N", 0.8333, 0.1667, 0.5336], ["Ga", 0.0, 0.5, 0.4915], ["Ga", 0.1667, 0.8333, 0.4915], ["Ga", 0.0, 0.0, 0.4915], ["Ga", 0.1667, 0.3333, 0.4915], ["Ga", 0.3333, 0.6667, 0.4915], ["Ga", 0.3333, 0.1667, 0.4915], ["Ga", 0.5, 0.5, 0.4915], ["Ga", 0.6667, 0.8333, 0.4915], ["Ga", 0.5, 0.0, 0.4915], ["Ga", 0.6667, 0.3333, 0.4915], ["Ga", 0.8333, 0.6667, 0.4915], ["Ga", 0.8333, 0.1667, 0.4915], ["N", 0.1667, 0.6667, 0.4777], ["N", 0.3333, 1.0, 0.4777], ["N", 0.1667, 0.1667, 0.4777], ["N", 0.3333, 0.5, 0.4777], ["N", 0.5, 0.8333, 0.4777], ["N", 0.5, 0.3333, 0.4777], ["N", 0.6667, 0.6667, 0.4777], ["N", 0.8333, 1.0, 0.4777], ["N", 0.6667, 0.1667, 0.4777], ["N", 0.8333, 0.5, 0.4777], ["N", 0.0, 0.8333, 0.4777], ["N", 1.0, 0.3333, 0.4777], ["Ga", 0.1667, 0.6667, 0.4357], ["Ga", 0.3333, 1.0, 0.4357], ["Ga", 0.1667, 0.1667, 0.4357], ["Ga", 0.3333, 0.5, 0.4357], ["Ga", 0.5, 0.8333, 0.4357], ["Ga", 0.5, 0.3333, 0.4357], ["Ga", 0.6667, 0.6667, 0.4357], ["Ga", 0.8333, 1.0, 0.4357], ["Ga", 0.6667, 0.1667, 0.4357], ["Ga", 0.8333, 0.5, 0.4357], ["Ga", 0.0, 0.8333, 0.4357], ["Ga", 1.0, 0.3333, 0.4357], ["N", 0.0, 0.5, 0.4219], ["N", 0.1667, 0.8333, 0.4219], ["N", 0.0, 0.0, 0.4219], ["N", 0.1667, 0.3333, 0.4219], ["N", 0.3333, 0.6667, 0.4219], ["N", 0.3333, 0.1667, 0.4219], ["N", 0.5, 0.5, 0.4219], ["N", 0.6667, 0.8333, 0.4219], ["N", 0.5, 0.0, 0.4219], ["N", 0.6667, 0.3333, 0.4219], ["N", 0.8333, 0.6667, 0.4219], ["N", 0.8333, 0.1667, 0.4219], ["Ga", 0.0, 0.5, 0.3798], ["Ga", 0.1667, 0.8333, 0.3798], ["Ga", 0.0, 0.0, 0.3798], ["Ga", 0.1667, 0.3333, 0.3798], ["Ga", 0.3333, 0.6667, 0.3798], ["Ga", 0.3333, 0.1667, 0.3798], ["Ga", 0.5, 0.5, 0.3798], ["Ga", 0.6667, 0.8333, 0.3798], ["Ga", 0.5, 0.0, 0.3798], ["Ga", 0.6667, 0.3333, 0.3798], ["Ga", 0.8333, 0.6667, 0.3798], ["Ga", 0.8333, 0.1667, 0.3798], ["N", 0.1667, 0.6667, 0.3661], ["N", 0.3333, 1.0, 0.3661], ["N", 0.1667, 0.1667, 0.3661], ["N", 0.3333, 0.5, 0.3661], ["N", 0.5, 0.8333, 0.3661], ["N", 0.5, 0.3333, 0.3661], ["N", 0.6667, 0.6667, 0.3661], ["N", 0.8333, 1.0, 0.3661], ["N", 0.6667, 0.1667, 0.3661], ["N", 0.8333, 0.5, 0.3661], ["N", 0.0, 0.8333, 0.3661], ["N", 1.0, 0.3333, 0.3661], ["H", 0.3333, 1.0, 0.3441], ["H", 0.1667, 0.1667, 0.3441], ["H", 0.3333, 0.5, 0.3441], ["H", 0.5, 0.8333, 0.3441], ["H", 0.6667, 0.6667, 0.3441], ["H", 0.6667, 0.1667, 0.3441], ["H", 0.8333, 0.5, 0.3441], ["H", 0.0, 0.8333, 0.3441], ["H", 1.0, 0.3333, 0.3441], ["Ga", 0.9992, 0.5034, 0.9987], ["Ga", 0.1643, 0.8357, 0.9973], ["Ga", 0.9919, 0.994, 0.0011], ["Ga", 0.1649, 0.3298, 0.0008], ["Ga", 0.331, 0.6607, 0.9985], ["Ga", 0.3372, 0.1668, 0.0028], ["Ga", 0.4994, 0.4972, 0.0024], ["Ga", 0.6632, 0.8291, 0.0016], ["Ga", 0.4992, 0.9978, 0.9999], ["Ga", 0.6692, 0.3342, 0.0012], ["Ga", 0.8317, 0.6653, 0.0038], ["Ga", 0.8294, 0.1616, 0.0003], ["N", 0.1683, 0.6692, 0.012], ["N", 0.3326, 0.9966, 0.0137], ["N", 0.1645, 0.1622, 0.0132], ["N", 0.3308, 0.4965, 0.0142], ["N", 0.4954, 0.8296, 0.0128], ["N", 0.5025, 0.3336, 0.0152], ["N", 0.6631, 0.6647, 0.0155], ["N", 0.8283, 0.9969, 0.0149], ["N", 0.665, 0.1638, 0.0139], ["N", 0.8336, 0.4985, 0.0148], ["N", 0.9997, 0.8329, 0.0145], ["N", 0.9975, 0.3321, 0.0124], ["Ga", 0.1671, 0.6675, 0.0547], ["Ga", 0.3329, 0.9983, 0.0557], ["Ga", 0.1662, 0.1661, 0.0559], ["Ga", 0.333, 0.5002, 0.0561], ["Ga", 0.4989, 0.8327, 0.0555], ["Ga", 0.5009, 0.3337, 0.0567], ["Ga", 0.6662, 0.6667, 0.0569], ["Ga", 0.8328, 0.9998, 0.0564], ["Ga", 0.6664, 0.1659, 0.0559], ["Ga", 0.8337, 0.4993, 0.0564], ["Ga", 0.0012, 0.8338, 0.0561], ["Ga", 0.9994, 0.3335, 0.0553], ["N", 0.0, 0.5, 0.0696], ["N", 0.1667, 0.8333, 0.0696], ["N", 0.0, 0.0, 0.0696], ["N", 0.1667, 0.3333, 0.0696], ["N", 0.3333, 0.6667, 0.0696], ["N", 0.3333, 0.1667, 0.0696], ["N", 0.5, 0.5, 0.0696], ["N", 0.6667, 0.8333, 0.0696], ["N", 0.5, 0.0, 0.0696], ["N", 0.6667, 0.3333, 0.0696], ["N", 0.8333, 0.6667, 0.0696], ["N", 0.8333, 0.1667, 0.0696], ["Ga", 0.0, 0.5, 0.1117], ["Ga", 0.1667, 0.8333, 0.1117], ["Ga", 0.0, 0.0, 0.1117], ["Ga", 0.1667, 0.3333, 0.1117], ["Ga", 0.3333, 0.6667, 0.1117], ["Ga", 0.3333, 0.1667, 0.1117], ["Ga", 0.5, 0.5, 0.1117], ["Ga", 0.6667, 0.8333, 0.1117], ["Ga", 0.5, 0.0, 0.1117], ["Ga", 0.6667, 0.3333, 0.1117], ["Ga", 0.8333, 0.6667, 0.1117], ["Ga", 0.8333, 0.1667, 0.1117], ["N", 0.1667, 0.6667, 0.1254], ["N", 0.3333, 1.0, 0.1254], ["N", 0.1667, 0.1667, 0.1254], ["N", 0.3333, 0.5, 0.1254], ["N", 0.5, 0.8333, 0.1254], ["N", 0.5, 0.3333, 0.1254], ["N", 0.6667, 0.6667, 0.1254], ["N", 0.8333, 1.0, 0.1254], ["N", 0.6667, 0.1667, 0.1254], ["N", 0.8333, 0.5, 0.1254], ["N", 0.0, 0.8333, 0.1254], ["N", 1.0, 0.3333, 0.1254], ["Ga", 0.1667, 0.6667, 0.1675], ["Ga", 0.3333, 1.0, 0.1675], ["Ga", 0.1667, 0.1667, 0.1675], ["Ga", 0.3333, 0.5, 0.1675], ["Ga", 0.5, 0.8333, 0.1675], ["Ga", 0.5, 0.3333, 0.1675], ["Ga", 0.6667, 0.6667, 0.1675], ["Ga", 0.8333, 1.0, 0.1675], ["Ga", 0.6667, 0.1667, 0.1675], ["Ga", 0.8333, 0.5, 0.1675], ["Ga", 0.0, 0.8333, 0.1675], ["Ga", 1.0, 0.3333, 0.1675], ["N", 0.0, 0.5, 0.1813], ["N", 0.1667, 0.8333, 0.1813], ["N", 0.0, 0.0, 0.1813], ["N", 0.1667, 0.3333, 0.1813], ["N", 0.3333, 0.6667, 0.1813], ["N", 0.3333, 0.1667, 0.1813], ["N", 0.5, 0.5, 0.1813], ["N", 0.6667, 0.8333, 0.1813], ["N", 0.5, 0.0, 0.1813], ["N", 0.6667, 0.3333, 0.1813], ["N", 0.8333, 0.6667, 0.1813], ["N", 0.8333, 0.1667, 0.1813], ["Ga", 0.0, 0.5, 0.2233], ["Ga", 0.1667, 0.8333, 0.2233], ["Ga", 0.0, 0.0, 0.2233], ["Ga", 0.1667, 0.3333, 0.2233], ["Ga", 0.3333, 0.6667, 0.2233], ["Ga", 0.3333, 0.1667, 0.2233], ["Ga", 0.5, 0.5, 0.2233], ["Ga", 0.6667, 0.8333, 0.2233], ["Ga", 0.5, 0.0, 0.2233], ["Ga", 0.6667, 0.3333, 0.2233], ["Ga", 0.8333, 0.6667, 0.2233], ["Ga", 0.8333, 0.1667, 0.2233], ["N", 0.1667, 0.6667, 0.2371], ["N", 0.3333, 1.0, 0.2371], ["N", 0.1667, 0.1667, 0.2371], ["N", 0.3333, 0.5, 0.2371], ["N", 0.5, 0.8333, 0.2371], ["N", 0.5, 0.3333, 0.2371], ["N", 0.6667, 0.6667, 0.2371], ["N", 0.8333, 1.0, 0.2371], ["N", 0.6667, 0.1667, 0.2371], ["N", 0.8333, 0.5, 0.2371], ["N", 0.0, 0.8333, 0.2371], ["N", 1.0, 0.3333, 0.2371], ["H", 0.3333, 1.0, 0.259], ["H", 0.1667, 0.1667, 0.259], ["H", 0.3333, 0.5, 0.259], ["H", 0.5, 0.8333, 0.259], ["H", 0.6667, 0.6667, 0.259], ["H", 0.6667, 0.1667, 0.259], ["H", 0.8333, 0.5, 0.259], ["H", 0.0, 0.8333, 0.259], ["H", 1.0, 0.3333, 0.259], ["Ta", 0.2235, 0.39, 0.7842], ["Pr", 0.2803, 0.7811, 0.7856], ["O", 0.5463, 0.5406, 0.7432], ["O", 0.1829, 0.5112, 0.8099], ["O", 0.3399, 0.6317, 0.9587], ["O", 0.8124, 0.9326, 0.8559], ["O", 0.814, 0.6914, 0.7542], ["O", 0.8605, 0.1576, 0.6412], ["O", 0.1812, 0.3354, 0.9605], ["O", 0.9254, 0.3904, 0.7158], ["O", 0.6031, 0.2807, 0.8217], ["Pr", 0.9819, 0.6864, 0.9265], ["O", 0.9977, 0.5304, 0.8963], ["Ta", 0.9688, 0.4522, 0.796], ["O", 0.0652, 0.9473, 0.826], ["O", 0.2783, 0.3759, 0.7451], ["Pr", 0.7662, 0.4398, 0.8675], ["O", 0.7045, 0.5911, 0.8334], ["O", 0.8177, 0.248, 0.8885], ["O", 0.96, 0.6558, 0.6862], ["O", 0.5061, 0.624, 0.9159], ["O", 0.555, 0.7663, 0.7313], ["Ta", 0.6204, 0.1267, 0.8105], ["O", 0.6679, 0.9626, 0.9089], ["O", 0.8275, 0.8527, 0.6891], ["O", 0.3814, 0.417, 0.8034], ["O", 0.3285, 0.1631, 0.7143], ["Pr", 0.5186, 0.1522, 0.6716], ["O", 0.3599, 0.6604, 0.6405], ["O", 0.5039, 0.0087, 0.9584], ["Pr", 0.2499, 0.762, 0.6676], ["O", 0.0053, 0.3217, 0.7758], ["O", 0.4747, 0.2821, 0.7662], ["O", 0.9503, 0.109, 0.9099], ["O", 0.3151, 0.14, 0.8571], ["O", 0.9658, 0.1535, 0.6929], ["O", 0.5087, 0.5162, 0.6413], ["O", 0.436, 0.9871, 0.8131], ["O", 0.5038, 0.5012, 0.962], ["Ta", 0.469, 0.3407, 0.7292], ["Pr", 0.4348, 0.8035, 0.9152], ["O", 0.1185, 0.8424, 0.643], ["O", 0.1758, 0.757, 0.8439], ["Ta", 0.2417, 0.9492, 0.726], ["O", 0.4389, 0.9573, 0.6427], ["Pr", 0.6414, 0.5009, 0.7918], ["O", 0.8598, 0.98, 0.7552], ["O", 0.1721, 0.7581, 0.7331], ["O", 0.9922, 0.5172, 0.9597], ["O", 0.3226, 0.3057, 0.9143], ["Pr", 0.6408, 0.6951, 0.8652], ["Ta", 0.511, 0.1683, 0.9415], ["O", 0.1481, 0.8594, 0.9587], ["Ta", 0.3637, 0.5124, 0.6605], ["Pr", 0.1667, 0.1575, 0.6774], ["O", 0.681, 0.107, 0.7751], ["Pr", 0.8391, 0.1754, 0.7343], ["O", 0.805, 0.4134, 0.7772], ["O", 0.9827, 0.9895, 0.6456], ["O", 0.3191, 0.6077, 0.6947], ["O", 0.1014, 0.9306, 0.6997], ["Ta", 0.0742, 0.8386, 0.8567], ["O", 0.6746, 0.7765, 0.7896], ["O", 0.2668, 0.9827, 0.7665], ["Pr", 0.1563, 0.06, 0.9322], ["O", 0.6212, 0.3496, 0.7125], ["Ta", 0.8577, 0.1156, 0.872], ["O", 0.3973, 0.4332, 0.6964], ["O", 0.3832, 0.9552, 0.7038], ["O", 0.6623, 0.3152, 0.9617], ["O", 0.0634, 0.5442, 0.6417], ["O", 0.2148, 0.4859, 0.9098], ["O", 0.5901, 0.2735, 0.9044], ["O", 0.9605, 0.9902, 0.9619], ["Pr", 0.9088, 0.0181, 0.8082], ["O", 0.696, 0.0581, 0.691], ["O", 0.8187, 0.6812, 0.6401], ["O", 0.6777, 0.8715, 0.6421], ["O", 0.3093, 0.6027, 0.7612], ["O", 0.4073, 0.7137, 0.8724], ["Ta", 0.6714, 0.6431, 0.938], ["O", 0.6614, 0.8195, 0.9612], ["Ta", 0.3971, 0.5787, 0.7291], ["Ta", 0.8022, 0.0014, 0.6689], ["O", 0.1159, 0.8991, 0.8951], ["O", 0.521, 0.4288, 0.8701], ["O", 0.3633, 0.0752, 0.913], ["O", 0.7215, 0.5516, 0.9124], ["O", 0.7003, 0.319, 0.6438], ["Ta", 0.4202, 0.2575, 0.8864], ["O", 0.0179, 0.2237, 0.853], ["O", 0.1365, 0.197, 0.7941], ["O", 0.7401, 0.1051, 0.8357], ["O", 0.2019, 0.3604, 0.6453], ["O", 0.9053, 0.6953, 0.8678], ["Ta", 0.9449, 0.7969, 0.6667], ["O", 0.9307, 0.439, 0.8349], ["O", 0.8032, 0.8149, 0.918], ["O", 0.8176, 0.1332, 0.9602], ["O", 0.37, 0.1781, 0.9633], ["Pr", 0.9276, 0.5833, 0.7332], ["Ta", 0.8026, 0.9789, 0.9369], ["Pr", 0.9092, 0.3645, 0.667], ["O", 0.8084, 0.6588, 0.9648], ["Pr", 0.3148, 0.1478, 0.8066], ["O", 0.0494, 0.6371, 0.7836], ["Ta", 0.7221, 0.7936, 0.7519], ["Pr", 0.9695, 0.35, 0.9285], ["O", 0.344, 0.1769, 0.646], ["Ta", 0.3304, 0.4726, 0.9368], ["Pr", 0.1712, 0.5443, 0.8608]]}, "structure_after_r2scan": {"lattice_angstrom": [[9.567, 5.524, 0.0], [-9.567, 5.524, 0.0], [0.0, 0.0, 46.517]], "sites_fractional": [["Ga", 0.0115, 0.5118, 0.604], ["Ga", 0.1611, 0.8407, 0.6037], ["Ga", 0.9975, 0.0002, 0.6048], ["Ga", 0.1678, 0.3359, 0.6031], ["Ga", 0.3378, 0.6693, 0.6006], ["Ga", 0.3364, 0.1694, 0.606], ["Ga", 0.5052, 0.503, 0.6012], ["Ga", 0.6682, 0.8383, 0.6035], ["Ga", 0.4909, 0.9923, 0.6049], ["Ga", 0.671, 0.332, 0.6048], ["Ga", 0.8309, 0.6676, 0.601], ["Ga", 0.8343, 0.1654, 0.6029], ["N", 0.1734, 0.6781, 0.5893], ["N", 0.3302, 0.0032, 0.5898], ["N", 0.1673, 0.1681, 0.5913], ["N", 0.3338, 0.4991, 0.5886], ["N", 0.5022, 0.8354, 0.5887], ["N", 0.5044, 0.3344, 0.5904], ["N", 0.6659, 0.6714, 0.5884], ["N", 0.8364, 0.002, 0.5889], ["N", 0.6635, 0.1609, 0.5905], ["N", 0.8372, 0.5011, 0.5902], ["N", 0.9968, 0.8366, 0.5885], ["N", 0.0024, 0.3381, 0.5902], ["Ga", 0.1673, 0.6687, 0.5474], ["Ga", 0.333, 0.0005, 0.548], ["Ga", 0.1668, 0.1662, 0.5484], ["Ga", 0.3331, 0.4994, 0.5469], ["Ga", 0.5011, 0.8347, 0.5472], ["Ga", 0.5004, 0.3324, 0.548], ["Ga", 0.6666, 0.6681, 0.5469], ["Ga", 0.8341, 0.0001, 0.5474], ["Ga", 0.6656, 0.1652, 0.5483], ["Ga", 0.8337, 0.4994, 0.5479], ["Ga", 0.0001, 0.8345, 0.5472], ["Ga", 0.0003, 0.334, 0.5478], ["N", 0.0, 0.5, 0.5336], ["N", 0.1667, 0.8333, 0.5336], ["N", 0.0, 0.0, 0.5336], ["N", 0.1667, 0.3333, 0.5336], ["N", 0.3333, 0.6667, 0.5336], ["N", 0.3333, 0.1667, 0.5336], ["N", 0.5, 0.5, 0.5336], ["N", 0.6667, 0.8333, 0.5336], ["N", 0.5, 0.0, 0.5336], ["N", 0.6667, 0.3333, 0.5336], ["N", 0.8333, 0.6667, 0.5336], ["N", 0.8333, 0.1667, 0.5336], ["Ga", 0.0, 0.5, 0.4915], ["Ga", 0.1667, 0.8333, 0.4915], ["Ga", 0.0, 0.0, 0.4915], ["Ga", 0.1667, 0.3333, 0.4915], ["Ga", 0.3333, 0.6667, 0.4915], ["Ga", 0.3333, 0.1667, 0.4915], ["Ga", 0.5, 0.5, 0.4915], ["Ga", 0.6667, 0.8333, 0.4915], ["Ga", 0.5, 0.0, 0.4915], ["Ga", 0.6667, 0.3333, 0.4915], ["Ga", 0.8333, 0.6667, 0.4915], ["Ga", 0.8333, 0.1667, 0.4915], ["N", 0.1667, 0.6667, 0.4777], ["N", 0.3333, 1.0, 0.4777], ["N", 0.1667, 0.1667, 0.4777], ["N", 0.3333, 0.5, 0.4777], ["N", 0.5, 0.8333, 0.4777], ["N", 0.5, 0.3333, 0.4777], ["N", 0.6667, 0.6667, 0.4777], ["N", 0.8333, 1.0, 0.4777], ["N", 0.6667, 0.1667, 0.4777], ["N", 0.8333, 0.5, 0.4777], ["N", 0.0, 0.8333, 0.4777], ["N", 1.0, 0.3333, 0.4777], ["Ga", 0.1667, 0.6667, 0.4357], ["Ga", 0.3333, 1.0, 0.4357], ["Ga", 0.1667, 0.1667, 0.4357], ["Ga", 0.3333, 0.5, 0.4357], ["Ga", 0.5, 0.8333, 0.4357], ["Ga", 0.5, 0.3333, 0.4357], ["Ga", 0.6667, 0.6667, 0.4357], ["Ga", 0.8333, 1.0, 0.4357], ["Ga", 0.6667, 0.1667, 0.4357], ["Ga", 0.8333, 0.5, 0.4357], ["Ga", 0.0, 0.8333, 0.4357], ["Ga", 1.0, 0.3333, 0.4357], ["N", 0.0, 0.5, 0.4219], ["N", 0.1667, 0.8333, 0.4219], ["N", 0.0, 0.0, 0.4219], ["N", 0.1667, 0.3333, 0.4219], ["N", 0.3333, 0.6667, 0.4219], ["N", 0.3333, 0.1667, 0.4219], ["N", 0.5, 0.5, 0.4219], ["N", 0.6667, 0.8333, 0.4219], ["N", 0.5, 0.0, 0.4219], ["N", 0.6667, 0.3333, 0.4219], ["N", 0.8333, 0.6667, 0.4219], ["N", 0.8333, 0.1667, 0.4219], ["Ga", 0.0, 0.5, 0.3798], ["Ga", 0.1667, 0.8333, 0.3798], ["Ga", 0.0, 0.0, 0.3798], ["Ga", 0.1667, 0.3333, 0.3798], ["Ga", 0.3333, 0.6667, 0.3798], ["Ga", 0.3333, 0.1667, 0.3798], ["Ga", 0.5, 0.5, 0.3798], ["Ga", 0.6667, 0.8333, 0.3798], ["Ga", 0.5, 0.0, 0.3798], ["Ga", 0.6667, 0.3333, 0.3798], ["Ga", 0.8333, 0.6667, 0.3798], ["Ga", 0.8333, 0.1667, 0.3798], ["N", 0.1667, 0.6667, 0.3661], ["N", 0.3333, 1.0, 0.3661], ["N", 0.1667, 0.1667, 0.3661], ["N", 0.3333, 0.5, 0.3661], ["N", 0.5, 0.8333, 0.3661], ["N", 0.5, 0.3333, 0.3661], ["N", 0.6667, 0.6667, 0.3661], ["N", 0.8333, 1.0, 0.3661], ["N", 0.6667, 0.1667, 0.3661], ["N", 0.8333, 0.5, 0.3661], ["N", 0.0, 0.8333, 0.3661], ["N", 1.0, 0.3333, 0.3661], ["H", 0.3333, 1.0, 0.3441], ["H", 0.1667, 0.1667, 0.3441], ["H", 0.3333, 0.5, 0.3441], ["H", 0.5, 0.8333, 0.3441], ["H", 0.6667, 0.6667, 0.3441], ["H", 0.6667, 0.1667, 0.3441], ["H", 0.8333, 0.5, 0.3441], ["H", 0.0, 0.8333, 0.3441], ["H", 1.0, 0.3333, 0.3441], ["Ga", 0.9999, 0.5034, 0.9977], ["Ga", 0.1648, 0.835, 0.9968], ["Ga", 0.9943, 0.9951, 0.0013], ["Ga", 0.1664, 0.3304, 0.9999], ["Ga", 0.3314, 0.6595, 0.9968], ["Ga", 0.3387, 0.1667, 0.0022], ["Ga", 0.5008, 0.4974, 0.001], ["Ga", 0.6641, 0.8292, 0.0006], ["Ga", 0.5003, 0.9977, 0.9994], ["Ga", 0.6703, 0.3341, 0.0004], ["Ga", 0.8321, 0.6644, 0.0028], ["Ga", 0.8313, 0.1629, 0.9998], ["N", 0.1698, 0.6687, 0.0116], ["N", 0.3338, 0.9966, 0.0134], ["N", 0.1669, 0.1635, 0.0131], ["N", 0.3326, 0.4971, 0.0135], ["N", 0.4958, 0.8286, 0.0122], ["N", 0.5037, 0.3342, 0.0147], ["N", 0.664, 0.6648, 0.0148], ["N", 0.829, 0.9969, 0.0146], ["N", 0.6662, 0.1637, 0.0137], ["N", 0.8346, 0.4983, 0.0145], ["N", 0.9999, 0.832, 0.0142], ["N", 0.9995, 0.3328, 0.0122], ["Ga", 0.1674, 0.6674, 0.0543], ["Ga", 0.333, 0.9983, 0.0555], ["Ga", 0.1667, 0.1665, 0.0557], ["Ga", 0.3333, 0.5003, 0.0555], ["Ga", 0.4987, 0.8323, 0.055], ["Ga", 0.5011, 0.334, 0.0563], ["Ga", 0.6662, 0.6666, 0.0564], ["Ga", 0.8325, 0.9997, 0.0561], ["Ga", 0.6665, 0.1661, 0.0556], ["Ga", 0.8338, 0.4993, 0.056], ["Ga", 0.0009, 0.8334, 0.0559], ["Ga", 0.9997, 0.3338, 0.055], ["N", 0.0, 0.5, 0.0696], ["N", 0.1667, 0.8333, 0.0696], ["N", 0.0, 0.0, 0.0696], ["N", 0.1667, 0.3333, 0.0696], ["N", 0.3333, 0.6667, 0.0696], ["N", 0.3333, 0.1667, 0.0696], ["N", 0.5, 0.5, 0.0696], ["N", 0.6667, 0.8333, 0.0696], ["N", 0.5, 0.0, 0.0696], ["N", 0.6667, 0.3333, 0.0696], ["N", 0.8333, 0.6667, 0.0696], ["N", 0.8333, 0.1667, 0.0696], ["Ga", 0.0, 0.5, 0.1117], ["Ga", 0.1667, 0.8333, 0.1117], ["Ga", 0.0, 0.0, 0.1117], ["Ga", 0.1667, 0.3333, 0.1117], ["Ga", 0.3333, 0.6667, 0.1117], ["Ga", 0.3333, 0.1667, 0.1117], ["Ga", 0.5, 0.5, 0.1117], ["Ga", 0.6667, 0.8333, 0.1117], ["Ga", 0.5, 0.0, 0.1117], ["Ga", 0.6667, 0.3333, 0.1117], ["Ga", 0.8333, 0.6667, 0.1117], ["Ga", 0.8333, 0.1667, 0.1117], ["N", 0.1667, 0.6667, 0.1254], ["N", 0.3333, 1.0, 0.1254], ["N", 0.1667, 0.1667, 0.1254], ["N", 0.3333, 0.5, 0.1254], ["N", 0.5, 0.8333, 0.1254], ["N", 0.5, 0.3333, 0.1254], ["N", 0.6667, 0.6667, 0.1254], ["N", 0.8333, 1.0, 0.1254], ["N", 0.6667, 0.1667, 0.1254], ["N", 0.8333, 0.5, 0.1254], ["N", 0.0, 0.8333, 0.1254], ["N", 1.0, 0.3333, 0.1254], ["Ga", 0.1667, 0.6667, 0.1675], ["Ga", 0.3333, 1.0, 0.1675], ["Ga", 0.1667, 0.1667, 0.1675], ["Ga", 0.3333, 0.5, 0.1675], ["Ga", 0.5, 0.8333, 0.1675], ["Ga", 0.5, 0.3333, 0.1675], ["Ga", 0.6667, 0.6667, 0.1675], ["Ga", 0.8333, 1.0, 0.1675], ["Ga", 0.6667, 0.1667, 0.1675], ["Ga", 0.8333, 0.5, 0.1675], ["Ga", 0.0, 0.8333, 0.1675], ["Ga", 1.0, 0.3333, 0.1675], ["N", 0.0, 0.5, 0.1813], ["N", 0.1667, 0.8333, 0.1813], ["N", 0.0, 0.0, 0.1813], ["N", 0.1667, 0.3333, 0.1813], ["N", 0.3333, 0.6667, 0.1813], ["N", 0.3333, 0.1667, 0.1813], ["N", 0.5, 0.5, 0.1813], ["N", 0.6667, 0.8333, 0.1813], ["N", 0.5, 0.0, 0.1813], ["N", 0.6667, 0.3333, 0.1813], ["N", 0.8333, 0.6667, 0.1813], ["N", 0.8333, 0.1667, 0.1813], ["Ga", 0.0, 0.5, 0.2233], ["Ga", 0.1667, 0.8333, 0.2233], ["Ga", 0.0, 0.0, 0.2233], ["Ga", 0.1667, 0.3333, 0.2233], ["Ga", 0.3333, 0.6667, 0.2233], ["Ga", 0.3333, 0.1667, 0.2233], ["Ga", 0.5, 0.5, 0.2233], ["Ga", 0.6667, 0.8333, 0.2233], ["Ga", 0.5, 0.0, 0.2233], ["Ga", 0.6667, 0.3333, 0.2233], ["Ga", 0.8333, 0.6667, 0.2233], ["Ga", 0.8333, 0.1667, 0.2233], ["N", 0.1667, 0.6667, 0.2371], ["N", 0.3333, 1.0, 0.2371], ["N", 0.1667, 0.1667, 0.2371], ["N", 0.3333, 0.5, 0.2371], ["N", 0.5, 0.8333, 0.2371], ["N", 0.5, 0.3333, 0.2371], ["N", 0.6667, 0.6667, 0.2371], ["N", 0.8333, 1.0, 0.2371], ["N", 0.6667, 0.1667, 0.2371], ["N", 0.8333, 0.5, 0.2371], ["N", 0.0, 0.8333, 0.2371], ["N", 1.0, 0.3333, 0.2371], ["H", 0.3333, 1.0, 0.259], ["H", 0.1667, 0.1667, 0.259], ["H", 0.3333, 0.5, 0.259], ["H", 0.5, 0.8333, 0.259], ["H", 0.6667, 0.6667, 0.259], ["H", 0.6667, 0.1667, 0.259], ["H", 0.8333, 0.5, 0.259], ["H", 0.0, 0.8333, 0.259], ["H", 1.0, 0.3333, 0.259], ["Ta", 0.2229, 0.3882, 0.7851], ["Pr", 0.2673, 0.7782, 0.7854], ["O", 0.546, 0.5402, 0.7428], ["O", 0.1757, 0.4998, 0.8114], ["O", 0.3391, 0.6299, 0.9566], ["O", 0.7801, 0.9121, 0.8552], ["O", 0.806, 0.6771, 0.7565], ["O", 0.8677, 0.169, 0.6421], ["O", 0.1835, 0.3365, 0.9596], ["O", 0.9118, 0.3816, 0.7163], ["O", 0.5997, 0.2819, 0.8232], ["Pr", 0.9816, 0.6839, 0.926], ["O", 0.0069, 0.5339, 0.8964], ["Ta", 0.9589, 0.4377, 0.7955], ["O", 0.0685, 0.9467, 0.8247], ["O", 0.282, 0.377, 0.7458], ["Pr", 0.7674, 0.4461, 0.8669], ["O", 0.7037, 0.5818, 0.836], ["O", 0.8264, 0.2513, 0.8899], ["O", 0.9473, 0.6505, 0.6872], ["O", 0.5087, 0.6233, 0.9145], ["O", 0.5526, 0.764, 0.7325], ["Ta", 0.6198, 0.1265, 0.8148], ["O", 0.6752, 0.9641, 0.9091], ["O", 0.823, 0.853, 0.6876], ["O", 0.3849, 0.4119, 0.8031], ["O", 0.3267, 0.1606, 0.7134], ["Pr", 0.5078, 0.1471, 0.6728], ["O", 0.3535, 0.6575, 0.6405], ["O", 0.5068, 0.0071, 0.9581], ["Pr", 0.2491, 0.7598, 0.668], ["O", 0.0187, 0.336, 0.7712], ["O", 0.4763, 0.2774, 0.7655], ["O", 0.9516, 0.1042, 0.9085], ["O", 0.3081, 0.1148, 0.8567], ["O", 0.9659, 0.1485, 0.6949], ["O", 0.5072, 0.5202, 0.6412], ["O", 0.4389, 0.9969, 0.8054], ["O", 0.5054, 0.5009, 0.9607], ["Ta", 0.4667, 0.3398, 0.7291], ["Pr", 0.4432, 0.8078, 0.9172], ["O", 0.1144, 0.8355, 0.643], ["O", 0.2012, 0.7757, 0.8396], ["Ta", 0.2341, 0.9461, 0.7256], ["O", 0.4336, 0.9539, 0.6427], ["Pr", 0.6391, 0.4938, 0.7927], ["O", 0.8487, 0.9643, 0.7566], ["O", 0.1639, 0.754, 0.7327], ["O", 0.9939, 0.5165, 0.959], ["O", 0.3232, 0.295, 0.9141], ["Pr", 0.6079, 0.6802, 0.8629], ["Ta", 0.5128, 0.1665, 0.9409], ["O", 0.149, 0.8568, 0.9582], ["Ta", 0.3619, 0.5119, 0.6611], ["Pr", 0.1689, 0.1606, 0.6776], ["O", 0.7434, 0.1258, 0.7877], ["Pr", 0.8469, 0.1718, 0.736], ["O", 0.7967, 0.4049, 0.7763], ["O", 0.9865, 0.9937, 0.6456], ["O", 0.3186, 0.6086, 0.6952], ["O", 0.0981, 0.9307, 0.6985], ["Ta", 0.0979, 0.8523, 0.8555], ["O", 0.6589, 0.7556, 0.792], ["O", 0.2506, 0.9796, 0.7659], ["Pr", 0.1603, 0.0534, 0.9317], ["O", 0.6135, 0.3465, 0.7102], ["Ta", 0.8273, 0.0954, 0.8729], ["O", 0.3897, 0.4272, 0.6963], ["O", 0.3766, 0.9492, 0.7039], ["O", 0.6625, 0.3149, 0.9611], ["O", 0.0583, 0.5386, 0.6424], ["O", 0.2165, 0.4702, 0.9068], ["O", 0.5892, 0.2737, 0.9031], ["O", 0.9685, 0.9949, 0.9621], ["Pr", 0.9027, 0.0069, 0.8098], ["O", 0.6994, 0.0686, 0.6915], ["O", 0.8185, 0.6842, 0.6396], ["O", 0.6812, 0.8848, 0.6416], ["O", 0.3067, 0.6037, 0.7624], ["O", 0.4024, 0.7148, 0.8727], ["Ta", 0.6758, 0.646, 0.9366], ["O", 0.663, 0.82, 0.9602], ["Ta", 0.3925, 0.578, 0.7302], ["Ta", 0.8046, 0.0089, 0.6696], ["O", 0.1136, 0.8928, 0.8959], ["O", 0.4973, 0.4144, 0.868], ["O", 0.3684, 0.0652, 0.9126], ["O", 0.727, 0.5599, 0.9095], ["O", 0.686, 0.3119, 0.6436], ["Ta", 0.4172, 0.2453, 0.8849], ["O", 0.9639, 0.1814, 0.8459], ["O", 0.1322, 0.1954, 0.7937], ["O", 0.6671, 0.0748, 0.8487], ["O", 0.2046, 0.3578, 0.645], ["O", 0.9379, 0.6929, 0.8626], ["Ta", 0.9419, 0.7956, 0.6672], ["O", 0.9201, 0.4245, 0.8346], ["O", 0.815, 0.819, 0.919], ["O", 0.8267, 0.1391, 0.9598], ["O", 0.3698, 0.1734, 0.9626], ["Pr", 0.9248, 0.5774, 0.7349], ["Ta", 0.8143, 0.9838, 0.9372], ["Pr", 0.8895, 0.3671, 0.6681], ["O", 0.8075, 0.6523, 0.9639], ["Pr", 0.3139, 0.1477, 0.8052], ["O", 0.0383, 0.6231, 0.7839], ["Ta", 0.7108, 0.7774, 0.7544], ["Pr", 0.9808, 0.3509, 0.9273], ["O", 0.3417, 0.1734, 0.6456], ["Ta", 0.3322, 0.4657, 0.9349], ["Pr", 0.1689, 0.5591, 0.8605]]}, "definitions": "The barrier for holes is the channel's valence edge less the insulator's, and that for electrons is the insulator's conduction edge less the channel's. By our own rule, the glass's valence edge passes over one filled level for every 20 anions, which in oxides usually puts it 0.2 to 0.7 eV under the highest, and with nitrogen can put it further. Its conduction edge passes over up to as many empty levels that are spread over fewer than ten atoms.", "run_times": ["r²SCAN and HSE06 on the channel's crystal in our DFT code (4 atoms): 11 s on 16 vCPUs (Intel Xeon).", "melt, quench and vibrations of the glass with PET-MAD, 6 runs (96 atoms): 1,605 to 1,787 s each on 4 vCPUs (AMD EPYC).", "r²SCAN relaxation of the glass in our DFT code, 6 runs (96 atoms): 270 to 1,523 s each on 16 vCPUs (Intel Xeon).", "levels of the glass in our DFT code, once with HSE06 and twice with dielectric-dependent PBE0, 6 runs (96 atoms): 278 to 512 s each on 16 vCPUs (Intel Xeon).", "melt and quench of the insulator on the channel with PET-MAD, 10 runs (279 atoms): 1,014 to 1,425 s each on 16 vCPUs (AMD EPYC).", "r²SCAN relaxation of the stack in our DFT code, 10 runs (369 atoms): 547 to 2,892 s each on 16 vCPUs (Intel Xeon)."]}